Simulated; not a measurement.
{"material": "amorphous Ti₅₀Ta₂₆Zr₂₄ oxide", "nominal_atomic_percent": {"O": 68.05, "Ta": 8.31, "Ti": 15.97, "Zr": 7.67}, "how_its_cells_were_made": "The learned potential PET-MAD-S 1.6 cooled 6 melts of about 100 atoms (starting temperature 3600 to 4200 K) at 78 to 93 K/ps, with its pressure corrected to DFT's, to 45% of their starting temperature, and then to 300 K in a few ps. VASP, in r²SCAN+rVV10 without spin, then relaxed each glass's atoms and volume at 0 K. Springs kept the hot anions from pairing. So fast a quench leaves more disorder than a real glass has, and the composition may really crystallise or unmix.", "cell": "Number 6 of 6. One cell's values scatter about the glass's.", "atoms_in_the_cell": {"O": 68, "Ta": 8, "Ti": 16, "Zr": 8}, "structure": {"method": "A learned potential's quench, last relaxed in r²SCAN+rVV10 by our DFT code.", "cubic_cell_side_angstrom": 10.792, "positions_angstrom": {"O": [[1.63, 8.32, 3.9], [8.82, 6.84, 10.34], [9.41, 5.52, 1.84], [8.9, 0.81, 10.28], [0.77, 10.32, 9.86], [8.08, 5.39, 7.17], [7.25, 2.42, 8.69], [5.56, 4.7, 8.43], [8.4, 3.12, 6.5], [1.18, 0.12, 4.11], [1.41, 5.93, 4.58], [5.04, 5.52, 0.01], [8.87, 3.2, 0.46], [8.91, 8.03, 6.55], [3.15, 5.23, 2.36], [5.39, 8.48, 10.37], [10.55, 3.69, 5.38], [7.98, 9.34, 0.3], [1.02, 2.07, 10.17], [6.87, 7.36, 1.78], [0.92, 2.11, 7.18], [9.86, 3.37, 8.81], [10.11, 0.96, 5.69], [2.05, 9.54, 1.63], [4.75, 0.72, 4.24], [4.0, 7.76, 2.14], [2.7, 1.93, 5.53], [6.75, 2.23, 4.22], [6.65, 3.61, 1.42], [5.72, 5.55, 2.98], [4.66, 6.87, 7.11], [2.16, 10.77, 7.56], [6.54, 6.98, 4.92], [8.08, 4.49, 3.98], [10.3, 8.45, 1.14], [10.01, 8.93, 4.12], [0.9, 6.41, 2.1], [3.55, 4.35, 5.69], [9.67, 6.18, 4.86], [4.93, 10.48, 7.7], [8.21, 0.25, 4.17], [1.37, 7.29, 7.23], [1.6, 3.52, 3.86], [0.67, 3.71, 1.55], [3.19, 3.71, 0.43], [5.32, 2.62, 10.28], [4.01, 6.96, 4.42], [3.08, 5.6, 9.05], [3.35, 8.55, 8.91], [6.9, 7.34, 8.82], [2.47, 1.41, 1.87], [9.7, 8.91, 8.92], [0.96, 7.45, 9.84], [6.12, 4.53, 5.69], [6.57, 0.83, 1.64], [0.36, 9.55, 6.42], [10.73, 0.11, 1.45], [6.24, 0.26, 9.71], [9.53, 2.94, 2.94], [10.13, 6.03, 8.09], [1.11, 4.59, 7.31], [7.68, 10.72, 6.95], [6.14, 9.32, 3.57], [0.43, 5.1, 10.22], [5.68, 2.22, 6.79], [3.2, 2.78, 8.42], [3.21, 0.37, 10.1], [4.33, 3.15, 2.94]], "Ta": [[9.9, 4.25, 7.23], [9.76, 10.05, 10.7], [4.57, 10.04, 9.46], [4.19, 3.88, 9.63], [5.56, 7.57, 3.17], [6.41, 0.43, 3.42], [8.73, 7.32, 8.33], [2.44, 3.23, 2.15]], "Ti": [[6.74, 3.69, 7.42], [2.59, 6.84, 3.03], [7.22, 7.8, 0.09], [4.74, 5.86, 5.7], [1.76, 0.18, 0.71], [0.6, 9.65, 2.98], [8.3, 4.11, 2.09], [1.3, 5.97, 8.73], [1.82, 3.55, 5.79], [1.18, 0.57, 5.93], [6.45, 0.81, 7.85], [5.0, 4.61, 1.73], [10.61, 6.77, 0.62], [7.81, 5.75, 5.25], [10.62, 3.4, 10.62], [1.91, 1.54, 8.63]], "Zr": [[4.74, 2.61, 4.91], [10.79, 4.88, 3.45], [0.38, 7.54, 5.35], [9.11, 9.96, 5.71], [4.76, 6.87, 9.11], [1.3, 9.0, 8.33], [7.18, 1.94, 0.01], [8.81, 2.3, 4.68]]}}, "density": {"method": "The volume that VASP's r²SCAN+rVV10 gave after the learned potential's quench.", "known_error": "It was 4% from the measured density (root mean square) in 45 oxide glasses and dense films.", "g_per_cm3": 5.33}, "thermal_conductivity": {"method": "Calculated by the harmonic theory of Allen and Feldman, in r²SCAN+rVV10 without spin, by our plane-wave PAW DFT code. That relaxed the cell's atoms again at its volume, to 0.003 eV/Å, and found its force constants by perturbation theory, at 500 eV and Γ. They were interpolated to 4×4×4 wavevectors, with the long-ranged forces of the Born charges. A mode's diffusivity sums its couplings to the others by the heat flux, and we gave that sum's delta function a Gaussian's standard deviation of 1.2 meV, which is four spacings of the lower half of the modes. The modes have Bose–Einstein statistics, and the structure is frozen at every temperature. Anharmonicity, the long free paths of sound waves, any electrons' heat and a film's interfaces are left out.", "known_error": "It usually reads low, and it failed its check on films. For about 55 bulk oxide glasses at room temperature, it gave a median 0.8 of the measured value, and 0.65 to 1.1 for eight in ten. About a quarter of those were measured as diffusivities, which we multiplied by our own heat capacities. For 19 oxide and nitride films the median was 0.8 too, but that range was 0.5 to 1.6, and it predicted the changes between one laboratory's films no better than assuming none. In–Zn and In–Ga–Zn oxides read 0.45 to 0.75, and no oxide of Hf or Zr could be checked. Other temperatures are nearly unchecked, and the cold values can be much lower still, as Si₃N₄'s was at 100 K.", "at_300_k_w_per_m_k": 0.919, "along_x_y_and_z_at_300_k_w_per_m_k": [0.91, 0.91, 0.938], "by_temperature_w_per_m_k": {"100 K": 0.418, "150 K": 0.606, "200 K": 0.745, "250 K": 0.846, "300 K": 0.919, "400 K": 1.01, "500 K": 1.07, "600 K": 1.1}}, "dielectric_response": {"method": "Perturbation theory in r²SCAN+rVV10 by our DFT code, on a shifted 2×2×2 mesh, with the ions' part from the harmonic modes at Γ. One soft mode can dominate that part in a cell.", "known_error": "These weren't themselves checked against measurements. In 356 oxide cells both constants were a median 2% above those of a method in VASP, whose static constant erred by about 25% against measured oxides. That one was 1.6 to 1.8 times too high for five of nine films with much La or Zr, and only 0.4 to 0.6 of the four highest measured constants, those of Nb₂O₅, SrTa₂O₆, LaLuO₃ and a bismuth borate.", "electronic_dielectric_constant": 4.85, "static_dielectric_constant": 24.0, "mean_born_charges_e": {"O": -2.56, "Ta": 6.15, "Ti": 5.09, "Zr": 5.46}}, "run_times": ["r²SCAN+rVV10 relaxation, perturbation theory with a field and Allen–Feldman sums in our DFT code (100 atoms): 588 s on 16 vCPUs (AMD EPYC)."]}